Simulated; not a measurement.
{"formula": "Rb3CoO2", "space_group": "Pnma", "property": "magnetic ground state among collinear orders", "method": {"name": "r²SCAN", "program": "dft", "known_error": "On insulators without a U in our tests, it told rightly whether a magnet has a net moment or is an antiferromagnet in 124 of 135, missed measured ordered moments by 0.4 μB on average, and gave an order to 9 of 22 that really have none. Its competing phases and elements may have used one too. Put on one zero, their energies agreed within 0.13 meV per atom in nine of ten, but about one magnetic run in fifty ended in another state."}, "notes": ["The moments are spins alone, and a site's is that within a sphere whose radius is about 0.4 of its atom's shortest bond.", "A label such as O1 counts that element's sites, in the structure's order."], "caution": "Some of these results are doubtful; see the notes after them.", "values": {"magnetic_order": "antiferromagnetic", "kind_of_order_is_decided_in_this_method": true, "net_moment_μB_per_formula_unit": 0.0, "site_moments_μB": {"Co": [1.67, -1.67], "O1": [0.13, -0.13], "O2": [0.14, -0.14]}, "list_of_orders": [{"order": "the ground state's order (spins opposed in all of the Co–Co pairs at 5.40 Å, none at 5.89 Å and half at 6.19 Å)", "energy_meV_per_magnetic_atom": -2.5}, {"order": "spins opposed in all of the Co–Co pairs at 5.40 Å, half at 5.89 Å and 3/4 at 6.19 Å", "energy_meV_per_magnetic_atom": -2.2}, {"order": "spins opposed in all of the Co–Co pairs at 5.40 Å, all at 5.89 Å and none at 6.19 Å", "energy_meV_per_magnetic_atom": -2.0}, {"order": "spins opposed in half of the Co–Co pairs at 5.40 Å, half at 5.89 Å and all at 6.19 Å", "energy_meV_per_magnetic_atom": -1.8}, {"order": "parallel spins", "energy_meV_per_magnetic_atom": 0}]}, "structure": {"cell": {"a": 12.318, "b": 7.671, "c": 6.193}, "sites": [["Rb", "4c", 0.1022, 0.25, 0.2227], ["Rb", "8d", 0.1367, 0.0007, 0.6848], ["Co", "4c", 0.3808, 0.25, 0.6952], ["O", "4c", 0.2851, 0.25, 0.4862], ["O", "4c", 0.4703, 0.25, 0.9139]], "relaxed_in": "r²SCAN", "starting_structure": "a measured one from the Crystallography Open Database"}, "ground_state": {"method": "r²SCAN", "program": "dft", "energy_above_hull_meV_per_atom": 0}, "notes_on_the_results": {"notes": ["By their coarse meshes of k-points, the list's energies can be several meV off.", "Spins are opposed in all of the Co–Co pairs at 5.40 Å and in none at 5.89 Å. The spins form (100) layers 2.9 to 3.2 Å apart, two up and two down.", "This is the lowest state found from 13 collinear starts. The list's distances and energies, per Co, are from rougher runs with fewer k-points, on the structure relaxed from parallel spins. With the full k-points, and relaxed only where that promised a gain, this state lies 2.5 meV per Co below parallel spins. Relaxing this order promised next to no gain, so its structure is the one to which the parallel start relaxed. The list leaves out further states, from −1.7 up.", "Without a U, the gap in r²SCAN of a compound with moments on an open d shell can be several times too narrow."]}}